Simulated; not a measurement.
{"formula": "BiSBr", "space_group": "Pnma", "property": "the band gap in LAK, TASK, mTASK or HLE17, semilocal stand-ins for a hybrid", "method": {"name": "a meta-GGA made for gaps, starting from the crystal as relaxed in r²SCAN+rVV10", "program": "VASP 6.6.1", "settings": {"functional": "TASK"}, "run_in": "TASK", "in_general": "Each meta-GGA is self-consistent on the ground state's structure and magnetic order, without spin–orbit coupling. Against measured gaps, our mean signed errors for s–p semiconductors and for insulators over 4.5 eV were: TASK +0.1 and −0.5 eV, mTASK +0.4 and +0.5, LAK −0.2 and −2.4, HLE17 −0.3 and −1.7, and r²SCAN −0.6 and −2.5. All were low for oxides with empty d shells, and TASK averaged −0.7 in oxides and fluorides. VASP gives the levels, and our own scripts find the band edges. Any check in GPAW calls Libxc through a wrapper of our own for LAK and HLE17, and makes some of its PAW files afresh.", "caveats": ["With Tl, Pb or Bi, TASK's gaps lay 0.9 eV over the measured ones on average in our 15 tests, partly for want of spin–orbit coupling."]}, "notes": ["With Tl, Pb or Bi, TASK's gaps lay 0.9 eV over the measured ones on average in our 15 tests, partly for want of spin–orbit coupling."], "values": {"band_gap_in_TASK_in_eV": 2.98, "excess_of_the_least_direct_gap_over_the_band_gap_in_TASK_in_eV": 0.04}, "structure": {"cell": {"a": 8.23, "b": 4.06, "c": 9.821}, "sites": [["Bi", "4c", 0.1366, 0.25, 0.132], ["S", "4c", 0.3344, 0.25, 0.4483], ["Br", "4c", 0.0106, 0.25, 0.6742]], "relaxed_in": "r²SCAN+rVV10", "starting_structure": "a calculated one from the Materials Project"}, "notes_on_the_results": {"notes": ["Band gap in TASK, by VASP, on the structure that r²SCAN+rVV10 gave: 2.98 eV, indirect, from a point near k = (0, 0.14, 0) to a point near k = (0.19, 0, 0.3). The least direct gap is 3.02 eV, at a point near k = (0.19, 0, 0.3). Here k is in the reciprocal axes of the conventional cell.", "Band gap in r²SCAN+rVV10 itself, by our DFT code in the ground state: 2.27 eV, indirect, from a point near k = (0, 0.19, 0) to a point near k = (0.22, 0, 0.36)."]}, "run_times": {"this_calculation": ["VASP, TASK ground state and band-edge search (12 atoms, 36 k-points): 4.8 min on 16 vCPUs (AMD EPYC)."]}}